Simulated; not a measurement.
{"formula": "Ta2RuPd", "space_group": "P4/mmm", "property": "relaxed structure and formation energy", "method": {"name": "r²SCAN", "program": "dft", "known_error": "On alloys and other crystals with few anions or none in our tests, it missed measured formation enthalpies by 0.05 eV per atom and volumes by 1.5% on average. Its competing phases and elements may have used any of our builds. Put on one zero, their energies agreed within 0.13 meV per atom in nine of ten, but about one magnetic run in fifty ended in another state."}, "notes": ["A learned potential took the relaxation's first steps, and DFT finished it. No distortion of lower symmetry was looked for, except any that an order of spins or orbitals brings, so the crystal may be unstable against one.", "The values with spin–orbit coupling rest on a further run, with no atom moved. All the others leave it out.", "The hull is built from a list of measured and predicted phases of these elements, in the same method. Most of those were relaxed by a learned potential and then loosely by DFT, which in a few left the potential's cell as it was.", "In our tests the cohesive energies of 22 transition metals missed by 0.4 eV per atom on average, and a compound carries its elements' errors in proportion.", "The states at the Fermi level are averaged over about 0.1 eV.", "The formation energy is relative to bcc Ta, hcp Ru and fcc Pd (ferromagnetic in r²SCAN, unlike the real metal; the moments lower that metal by about 10 meV per Pd atom).", "Our list of phases has no other structure of this formula, so none was compared."], "structure": {"cell": {"a": 2.903, "c": 7.597}, "sites": [["Ta", "2g", 0, 0, 0.2342], ["Ru", "1c", 0.5, 0.5, 0], ["Pd", "1d", 0.5, 0.5, 0.5]], "relaxed_in": "r²SCAN", "before_relaxation": {"source": "a calculated one from the Alexandria database", "space_group": "P4/mmm", "cell": {"a": 2.919, "c": 7.671}, "sites": [["Ta", "2g", 0, 0, 0.2337], ["Ru", "1c", 0.5, 0.5, 0], ["Pd", "1d", 0.5, 0.5, 0.5]]}}, "values": {"formation_energy_eV_per_atom": -0.28, "energy_above_hull_meV_per_atom": 130, "cohesive_energy_eV_per_atom": 6.86, "band_gap_eV": 0.0, "states_at_fermi_level_per_eV_per_atom": 0.7, "unenhanced_sommerfeld_coefficient_mJ_per_K2_per_mol_of_atoms": 1.65, "density_g_per_cm3": 14.77, "volume_Å3_per_atom": 16.01, "magnetic_order": "none", "formation_energy_with_spin_orbit_eV_per_atom": -0.283, "band_gap_with_spin_orbit_eV": 0.0, "states_at_fermi_level_with_spin_orbit_per_eV_per_atom": 0.71, "dimensions_of_bonding": 3, "is_polar": false, "nearest_neighbours_Å": {"Ta–Ru": 2.72, "Ta–Pd": 2.88}, "neighbours": {"Ta": "4 Ru at 2.72 Å, 4 Pd at 2.88 Å and 4 Ta at 2.90 Å [cuboctahedron]", "Ru": "8 Ta at 2.72 Å and 4 Ru at 2.90 Å [cuboctahedron]", "Pd": "8 Ta at 2.88 Å and 4 Pd at 2.90 Å [cuboctahedron]"}, "shortest_distances_of_other_pairs_Å": {"Ru–Pd": 3.8}, "lowest_mixture_of_other_formulas": [{"formula": "TaPd2", "space_group": "Immm", "share_of_atoms": 0.375, "formation_energy_eV_per_atom": -0.456, "structure_is_from": "the Materials Project"}, {"formula": "TaRu", "space_group": "P2/m", "share_of_atoms": 0.375, "formation_energy_eV_per_atom": -0.429, "structure_is_from": "our own calculations"}, {"formula": "Ta3Ru", "space_group": "P4/mmm", "share_of_atoms": 0.25, "formation_energy_eV_per_atom": -0.313, "structure_is_from": "Alexandria"}], "energy_above_that_mixture_meV_per_atom": 130}, "notes_on_the_results": {"notes": ["No lower state came from starting with parallel or opposed spins."]}, "run_times": {"relaxation_and_ground_state": ["The learned potential PET-MAD, first guess at the structure, which DFT may not use (4 atoms): 13 s on 4 vCPUs (AMD EPYC).", "r²SCAN single point, 11 runs: from 6 s (4 atoms, 576 k-points, light settings) to 25 s (8 atoms, 288 k-points, spin-polarised, light settings) on 4 vCPUs (Intel Xeon), summing to 2.3 min.", "r²SCAN relaxation (4 atoms, 588 k-points, 6 steps): 15 s on 4 vCPUs (Intel Xeon).", "r²SCAN relaxation (4 atoms, 3,072 k-points, 6 steps): 7 s on 16 vCPUs (AMD EPYC).", "r²SCAN single point with band energies (4 atoms, 726 k-points, bands at 288 k-points): 14 s on 4 vCPUs (Intel Xeon).", "r²SCAN single point with density of states (4 atoms, 2,250 k-points): 23 s on 4 vCPUs (Intel Xeon).", "r²SCAN+SOC single point with density of states (4 atoms, 2,250 k-points): 14 s on 16 vCPUs (AMD EPYC).", "Together these used 19 vCPU-minutes."]}}